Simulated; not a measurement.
{"material": "amorphous Sn₆₄Ga₃₆ oxide", "family": "amorphous oxide semiconductors", "design": {"base": "Sn", "second": "Ga", "second_percent": 36, "third": null, "third_percent": 0, "fourth": null, "fourth_percent": 0}, "nominal_atomic_percent": {"Ga": 12.77, "O": 64.54, "Sn": 22.7}, "method": "One cell of this glass, which learned potentials quenched from the melt and DFT then relaxed. One cell's values scatter about the glass's. Springs kept the hot anions from pairing. So fast a quench leaves more disorder than a real glass has, and the composition may really crystallise or unmix. VASP then calculated the cells in r²SCAN+rVV10 at one k-point, without spin. A cell counts as relaxed if no force is over 0.15 eV/Å. A learned potential proposes how the ions follow a strain or a field, and directions in which it slides are pinned. That can leave one cell's modulus a fifth too high. The moduli are Voigt's averages, an upper bound. Neighbours are counted within 1.32 times the cation's usual distance to its three nearest anions, and their means are over the cations. The mean bond length averages each kind of bond's median. The formation energy is from the elements' crystals and molecules, whose runs had their own cutoff and k-meshes, with no correction. The electrons' responses are plain r²SCAN's. The spectrum is of independent electrons on a finer mesh, with the empty bands raised by HSE06's shift. Tauc's line is fitted where α is 30,000 to 200,000 per cm, and no gap is given where it ends well below the cells' lowest transitions. The index is at 633 nm, from ε∞ in a finite field, with that spectrum's dispersion.", "check_against_measurements": {"summary": "Against measurements on dense films and bulk glasses of oxides and oxynitrides, this method's mean error, and its root-mean-square error in a change, were: density 1% low and 5% (45 cases); Young's modulus 18% low and 21% (29 cases); index 1% high and 3% (34 cases); dielectric constant κ 3% low and 37% (76 cases); Tauc gap 13% low and 23% (31 cases, and 1 with no value). Over amorphous materials of all sorts, they were 1% high and 2% for 50 bond lengths, and 1% high and 13% for 53 coordination numbers. No formation energy or thermal conductivity was compared.", "properties": {"density": {"bar": "met", "least_change_taken_as_resolved": "12%"}, "Young's modulus": {"bar": "missed, with an error in a change of 21% (23% among films), against a bar of 11% and 64% for predicting no change", "least_change_taken_as_resolved": "26%"}, "refractive index": {"bar": "missed, with an error in a change of 4.1% among films, against a bar of 3.5% and 19% for predicting no change", "least_change_taken_as_resolved": "7%"}, "dielectric constant κ": {"bar": "missed, with an error in a change of 37% (45% among films), against a bar of 15% and 90% for predicting no change", "least_change_taken_as_resolved": "57%"}, "mean bond length": {"bar": "missed, with an error in a change of 2.7% among films, against a bar of 2% and 22% for predicting no change", "least_change_taken_as_resolved": "4%"}, "mean coordination number": {"bar": "missed, with an error in a change of 13% (15% among films), against a bar of 10% and 69% for predicting no change", "least_change_taken_as_resolved": "17%"}}}, "atoms_in_the_cell": {"Ga": 12, "O": 64, "Sn": 23}, "density_g_per_cm3": 6.125, "youngs_modulus_gpa": 124.195, "mean_coordination": 5.486, "mean_bond_length_angstrom": 2.025, "formation_energy_ev_per_atom": -1.817, "bulk_modulus_gpa": 119.651, "shear_modulus_gpa": 46.795, "failures": [], "structure_from_the_learned_potential": {"cubic_cell_side_angstrom": 10.761, "positions_angstrom": {"Ga": [[0.705, 7.267, 6.48], [6.838, 6.637, 0.043], [5.5, 8.242, 4.655], [4.433, 0.57, 1.721], [7.899, 0.538, 8.451], [8.001, 5.095, 2.68], [5.501, 0.279, 6.277], [7.062, 2.673, 0.831], [0.474, 10.707, 7.984], [2.846, 9.123, 6.127], [10.542, 5.666, 8.788], [2.37, 2.874, 2.674]], "O": [[2.205, 7.966, 7.515], [8.119, 4.005, 10.619], [6.335, 1.351, 2.037], [3.423, 8.696, 10.483], [5.061, 0.2, 10.74], [4.33, 5.16, 7.731], [1.051, 0.035, 9.776], [9.215, 4.763, 7.921], [3.307, 4.711, 2.66], [6.651, 3.91, 2.44], [2.421, 8.337, 2.112], [0.002, 0.872, 6.378], [4.664, 9.388, 5.793], [7.386, 0.241, 6.623], [7.112, 1.723, 9.755], [7.798, 7.499, 6.817], [0.237, 8.213, 0.103], [1.303, 5.464, 7.711], [2.826, 5.795, 10.289], [2.78, 5.083, 5.595], [10.417, 8.645, 5.473], [5.112, 9.712, 2.49], [8.49, 10.116, 1.622], [5.279, 6.664, 5.601], [8.579, 2.194, 7.715], [5.178, 6.113, 0.996], [2.447, 3.328, 0.861], [10.484, 5.86, 5.572], [6.008, 8.32, 0.259], [10.598, 5.469, 10.593], [5.658, 2.815, 7.889], [7.229, 8.698, 4.154], [10.391, 7.405, 8.051], [4.03, 1.985, 2.886], [3.179, 2.309, 9.154], [8.784, 2.241, 1.501], [2.173, 10.247, 4.6], [9.515, 10.201, 8.362], [2.053, 7.671, 5.037], [7.842, 6.618, 1.657], [10.139, 7.661, 3.027], [4.966, 0.074, 8.125], [7.675, 2.925, 4.892], [4.656, 7.262, 3.332], [4.823, 7.67, 8.342], [7.166, 9.578, 8.942], [10.064, 3.267, 5.523], [6.594, 5.612, 9.235], [9.777, 4.924, 2.186], [2.659, 0.477, 1.016], [1.646, 2.73, 4.355], [4.065, 1.53, 5.94], [5.303, 3.204, 0.122], [6.949, 4.659, 6.835], [6.086, 0.629, 4.455], [0.546, 2.138, 1.767], [5.0, 3.896, 4.955], [0.536, 10.115, 2.245], [8.53, 7.28, 10.119], [8.014, 5.861, 4.407], [0.127, 2.773, 9.83], [2.155, 10.539, 7.196], [8.935, 0.465, 4.005], [2.043, 2.868, 6.918]], "Sn": [[3.033, 6.465, 8.495], [9.798, 6.962, 1.038], [8.668, 4.617, 5.882], [3.954, 4.608, 0.646], [1.026, 4.232, 5.84], [4.377, 7.995, 1.466], [8.879, 7.66, 4.714], [8.858, 1.472, 5.776], [4.104, 5.578, 4.26], [5.022, 1.705, 9.432], [9.863, 0.724, 2.218], [10.053, 3.618, 0.65], [1.756, 1.836, 10.453], [1.984, 1.185, 5.684], [6.08, 6.358, 7.415], [8.706, 8.366, 8.475], [5.912, 2.531, 3.786], [1.666, 9.481, 0.529], [7.538, 3.722, 8.671], [1.065, 8.774, 3.657], [5.203, 9.336, 9.473], [4.049, 3.409, 6.781], [7.086, 10.398, 2.961]]}}, "structure_relaxed_by_dft": {"cubic_cell_side_angstrom": 10.757, "positions_angstrom": {"Ga": [[0.715, 7.263, 6.477], [6.838, 6.625, 0.044], [5.508, 8.235, 4.638], [4.434, 0.57, 1.727], [7.905, 0.538, 8.456], [7.99, 5.084, 2.684], [5.507, 0.274, 6.271], [7.053, 2.672, 0.83], [0.476, 10.709, 7.973], [2.856, 9.116, 6.118], [10.535, 5.666, 8.799], [2.351, 2.871, 2.671]], "O": [[2.211, 7.966, 7.513], [8.115, 4.018, 10.62], [6.331, 1.341, 2.033], [3.418, 8.698, 10.466], [5.06, 0.198, 10.733], [4.315, 5.16, 7.729], [1.046, 0.043, 9.772], [9.2, 4.776, 7.92], [3.288, 4.71, 2.663], [6.628, 3.905, 2.435], [2.422, 8.328, 2.103], [0.001, 0.869, 6.366], [4.673, 9.377, 5.788], [7.394, 0.241, 6.624], [7.112, 1.723, 9.757], [7.803, 7.492, 6.801], [0.244, 8.213, 0.094], [1.306, 5.457, 7.719], [2.834, 5.823, 10.309], [2.753, 5.091, 5.586], [10.423, 8.655, 5.467], [5.113, 9.696, 2.491], [8.507, 10.087, 1.63], [5.277, 6.658, 5.596], [8.586, 2.205, 7.717], [5.182, 6.101, 0.999], [2.44, 3.333, 0.847], [10.469, 5.864, 5.563], [6.009, 8.316, 0.26], [10.606, 5.47, 10.612], [5.659, 2.818, 7.892], [7.245, 8.694, 4.146], [10.393, 7.408, 8.05], [4.021, 1.991, 2.891], [3.179, 2.303, 9.134], [8.785, 2.219, 1.476], [2.173, 10.248, 4.586], [9.516, 10.195, 8.37], [2.067, 7.657, 5.019], [7.843, 6.619, 1.663], [10.147, 7.653, 3.026], [4.969, 0.075, 8.12], [7.661, 2.925, 4.89], [4.65, 7.252, 3.321], [4.82, 7.666, 8.344], [7.162, 9.564, 8.936], [10.052, 3.275, 5.52], [6.586, 5.607, 9.228], [9.775, 4.903, 2.211], [2.66, 0.484, 1.009], [1.629, 2.729, 4.361], [4.067, 1.531, 5.932], [5.286, 3.193, 0.126], [6.935, 4.655, 6.83], [6.091, 0.626, 4.451], [0.549, 2.148, 1.791], [4.98, 3.896, 4.957], [0.541, 10.114, 2.24], [8.536, 7.273, 10.108], [8.008, 5.863, 4.407], [0.118, 2.771, 9.835], [2.163, 10.538, 7.193], [8.942, 0.478, 4.005], [2.037, 2.864, 6.923]], "Sn": [[3.03, 6.47, 8.505], [9.794, 6.974, 1.038], [8.652, 4.62, 5.883], [3.948, 4.608, 0.659], [1.016, 4.226, 5.855], [4.377, 7.984, 1.458], [8.891, 7.651, 4.716], [8.857, 1.482, 5.778], [4.087, 5.581, 4.263], [5.02, 1.702, 9.426], [9.863, 0.723, 2.223], [10.049, 3.62, 0.665], [1.759, 1.842, 10.437], [1.989, 1.185, 5.679], [6.072, 6.356, 7.411], [8.703, 8.361, 8.464], [5.899, 2.529, 3.791], [1.671, 9.485, 0.523], [7.535, 3.728, 8.671], [1.079, 8.77, 3.648], [5.204, 9.335, 9.47], [4.044, 3.402, 6.788], [7.086, 10.389, 2.951]]}}, "run_times": ["melt and quench on the learned potential PET-MAD-S 1.6 (with VASP's single points, to correct its pressure), 4 runs (96 to 104 atoms): 2,608 to 4,445 s each on 16 vCPUs (AMD EPYC, Intel Xeon).", "r²SCAN+rVV10 relaxation in VASP, 6 runs (96 to 104 atoms): 732 to 1,087 s each on 16 vCPUs (AMD EPYC, Intel Xeon).", "r²SCAN response to a field in VASP, 4 runs (96 to 104 atoms): 1,237 to 3,490 s each on 16 vCPUs (AMD EPYC, Intel Xeon).", "r²SCAN+rVV10 force constants in VASP, 4 runs (96 to 104 atoms): 1,018 to 2,093 s each on 16 vCPUs (AMD EPYC, Intel Xeon).", "r²SCAN+rVV10 elastic constants in VASP, 6 runs (96 to 104 atoms): 1,924 to 3,102 s each on 16 vCPUs (AMD EPYC).", "HSE06 levels in VASP, 4 runs (96 to 104 atoms): 255 to 421 s each on 16 vCPUs (AMD EPYC, Intel Xeon).", "r²SCAN optical spectrum in VASP, 4 runs (96 to 104 atoms): 1,505 to 2,245 s each on 16 vCPUs (AMD EPYC, Intel Xeon).", "melt and quench on the learned potential PET-MAD-S 1.6, 2 runs (96 to 104 atoms): 2,945 to 3,373 s each on 16 vCPUs (AMD EPYC)."]}